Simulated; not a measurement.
{"material": "amorphous La₂Si₂O₇", "defect": "interstitial F", "method": "These results are calculated by density functional theory, in the hybrid HSE06 unless a key names another functional. The film is modelled by 6 periodic cells, with no surface, which were chosen from 8 for a low energy, a wide gap and few dangling bonds. First the learned potential PET-MAD-S 1.6 quenched them from the melt at about 70 K/ps, with springs to keep hot anions from pairing. r²SCAN then aged each by keeping whichever of over 100 local disturbances lowered it, and r²SCAN+rVV10 relaxed it to zero stress. Plain r²SCAN then relaxed its atoms once more. Each site is a random hollow of a cell. The film only relaxes about the defect, and isn't melted or annealed with it, so an impurity that was there during growth may be bonded otherwise. The search can move the defect by a bond or more, and to another place at each charge. Our plane-wave PAW DFT code relaxed each charge at fixed volume and spin, first in r²SCAN (500 eV) from distorted starts and from the neighbouring charges' structures, and then in HSE06 (450 eV) from the best of those, at Γ. Spin–orbit coupling and zero-point motion are left out. Charged cells have Kumagai and Oba's correction, and vertical levels that of Gake et al., both in our own code, with the film's dielectric constants from perturbation theory in r²SCAN, at Γ in one to three of its cells.", "known_error": "In our tests, mostly on vacancies, H and main-group guests in oxides and nitrides, a site's thermodynamic level in HSE06 moved by 0.05 eV in VASP at the same structures (root mean square), by 0.2 in a cell four times as large, and by 0.2 with 60% more starts, which moved a mean of six sites by 0.1. Most hardly moved, and a few by 1 eV or more. Those starts moved HSE06's vertical levels by 0.4 eV, and formation energies in both HSE06 and r²SCAN by 0.2, apart from two sites in Si₃N₄. Where we compared them, HSE06's gaps of such cells lay from about 1.5 eV under measured ones (SiO₂ and AlN) to about 1 over (Nb₂O₅), so whether a level near an edge is in a real film's gap isn't settled.", "check_against_measurements": "In HSE06, eleven vertical levels in amorphous oxides were 0.9 eV from measured absorption, photoemission and detrapping energies (root mean square), which misses our bar of 0.6, though an absorption also has the attraction that these leave out. The error in a change was 1.2 eV, against 2.1 for predicting none. HSE06's thermodynamic levels in two silicate glasses failed against redox potentials in melts: under 80% of pairs were in order, and changes were worse than predicting none. A melt compensates each charge and these cells don't, and the errors follow the defect's charge, by about 1 eV for each unit.", "definitions": "A level is the Fermi level at which two relaxed charges are equal in energy, whatever barrier lies between them. A vertical level keeps the atoms of its first charge, and has no attraction between electron and hole. Each method's edges are its own highest filled and lowest empty levels of the same cell with nothing added. They can be tail states, and they and the film's own traps can lie on the miscoordinated atoms that a fast quench leaves. U is the level at which a charge gains an electron less that at which it loses one. It is given only at sites where every carrier is on or beside the defect, so its mean needn't be the difference of the mean levels. A carrier counts as spread if under about half of it lies in a sphere of 15 atoms' volume. So small a cell can't hold a shallow, hydrogen-like state. A state with no unpaired electron is spin-restricted. Each method has its own state of each charge, which is the lowest that it found, except that one with a spread carrier has to be 0.7 eV lower to count, and one with a carrier trapped elsewhere 0.5 eV. Charges that weren't tried can be lower, as the film itself can trap further carriers. A bond is any contact within 0.45 Å of the covalent radii's sum that no third atom bridges at over 80°. Formation energies have the Fermi level at the method's own valence edge, and exchange atoms with F₂ molecules. They leave out what the glass itself gained, where undoing the defect shows a gain. An atom's spin or share is that in its Voronoi cell.", "charges_tried": ["0", "−1"], "site": "1 of 6", "place_angstrom": [1.35, 4.61, 9.28], "the_host_cells_atoms_by_number_of_bonds_in_r2scan": {"La": {"6": 1, "7": 9, "8": 8, "9": 2}, "O": {"2": 4, "3": 41, "4": 25}, "Si": {"4": 20}}, "structure_before_relaxing_made_from_the_r2scan_host": {"lattice_angstrom": [[11.653, -0.298, -0.091], [-0.302, 11.568, 0.179], [-0.093, 0.178, 11.72]], "positions_angstrom": {"La1": [3.05, 7.36, 1.51], "La2": [6.47, 0.7, 4.07], "La3": [3.47, 11.09, 6.94], "La4": [6.36, 5.7, 11.92], "La5": [8.95, 8.42, 9.09], "La6": [4.01, 3.7, 6.88], "La7": [3.03, 3.12, 10.58], "La8": [7.84, 4.84, 3.77], "La9": [9.63, 1.43, 6.59], "La10": [5.71, 7.01, 6.27], "La11": [9.17, 8.69, 0.76], "La12": [8.57, 8.97, 4.64], "La13": [1.83, 1.69, 4.44], "La14": [5.5, 8.92, 10.52], "La15": [0.8, 5.25, 5.15], "La16": [1.0, 9.19, 10.08], "La17": [8.25, 2.03, 0.75], "La18": [0.55, 9.43, 4.1], "La19": [9.4, 4.16, 9.6], "La20": [11.39, 0.55, 10.9], "O21": [3.84, 5.47, 2.42], "O22": [8.76, 4.33, 6.16], "O23": [4.44, 1.96, 8.68], "O24": [2.73, 4.1, 4.5], "O25": [10.22, 10.45, 3.8], "O26": [8.05, 2.73, 8.0], "O27": [0.82, 5.03, 11.79], "O28": [10.61, 6.12, 10.33], "O29": [3.31, 9.56, 11.32], "O30": [4.71, 10.83, 9.09], "O31": [1.0, 10.98, 5.93], "O32": [3.72, 4.87, 9.14], "O33": [5.69, 11.17, 6.44], "O34": [7.97, -0.02, 8.05], "O35": [0.23, 3.85, 2.39], "O36": [10.78, 2.97, 7.98], "O37": [6.52, 0.99, 10.16], "O38": [7.56, 9.22, 2.39], "O39": [1.23, 7.6, 6.42], "O40": [7.45, 6.61, 2.19], "O41": [8.63, 6.14, 8.18], "O42": [8.06, 11.12, 5.7], "O43": [10.46, 9.49, 10.63], "O44": [6.14, 7.95, 4.11], "O45": [10.28, 7.98, 2.83], "O46": [1.17, 2.32, 9.37], "O47": [5.41, 7.98, 1.34], "O48": [3.39, 6.13, 6.46], "O49": [8.51, 0.49, 2.81], "O50": [10.4, 10.99, 7.6], "O51": [1.55, 3.96, 7.16], "O52": [1.65, 11.4, 3.25], "O53": [1.45, 2.31, 0.5], "O54": [10.66, 6.03, 1.2], "O55": [1.34, 11.13, 11.65], "O56": [3.66, 11.09, 1.59], "O57": [4.09, 11.18, 4.22], "O58": [7.81, 4.11, 11.17], "O59": [0.66, 1.55, 6.87], "O60": [7.17, 2.53, 5.49], "O61": [6.12, 1.41, 1.72], "O62": [10.69, 6.03, 6.61], "O63": [3.95, 0.71, 10.83], "O64": [10.16, -0.5, 1.01], "O65": [0.85, 6.93, 3.27], "O66": [4.82, 3.41, 0.33], "O67": [7.3, 9.07, 7.2], "O68": [8.18, 6.73, 5.61], "O69": [11.04, 1.25, 2.76], "O70": [9.22, 3.16, 2.77], "O71": [10.53, 2.89, 11.73], "O72": [5.28, 4.91, 4.62], "O73": [1.35, 10.97, 8.48], "O74": [6.67, 3.88, 2.0], "O75": [4.08, 6.75, 11.0], "O76": [11.21, 8.07, 8.29], "O77": [10.62, 8.46, 5.73], "O78": [5.19, 7.18, 8.74], "O79": [3.65, 8.7, 6.68], "O80": [7.6, 7.63, 10.94], "O81": [2.58, 7.3, 8.74], "O82": [3.49, 1.66, 5.88], "O83": [9.09, 1.1, 10.24], "O84": [4.41, 2.93, 3.01], "O85": [7.55, 10.25, 10.46], "O86": [6.26, 4.59, 7.09], "O87": [11.2, 2.86, 4.73], "O88": [2.76, 9.1, 3.09], "O89": [10.27, 5.47, 3.82], "O90": [0.98, 7.61, 11.83], "Si91": [9.04, 5.86, 6.67], "Si92": [5.41, 2.85, 1.72], "Si93": [0.38, 3.47, 0.78], "Si94": [0.31, 11.45, 7.35], "Si95": [5.01, 0.74, 9.56], "Si96": [6.53, 7.95, 2.53], "Si97": [10.01, -0.03, 2.56], "Si98": [7.11, 10.66, 6.96], "Si99": [7.39, 3.51, 6.77], "Si100": [7.89, 0.19, 9.69], "Si101": [11.33, 7.54, 6.81], "Si102": [3.9, 6.44, 9.42], "Si103": [0.68, 2.85, 7.93], "Si104": [2.75, 7.46, 7.09], "Si105": [-0.1, 6.41, 11.7], "Si106": [10.93, 6.48, 2.76], "Si107": [3.11, 10.69, 3.06], "Si108": [4.08, 4.46, 3.64], "Si109": [2.93, 11.05, 11.85], "Si110": [10.71, 2.8, 3.18], "F111": [1.35, 4.61, 9.28]}}, "gap_in_hse06_ev": 6.17, "gap_in_r2scan_ev": 4.92, "levels": [{"charges": "0/−1", "above_valence_edge_in_hse06_ev": 1.02, "below_conduction_edge_in_hse06_ev": 5.14, "above_valence_edge_in_r2scan_ev": 0.36, "notes_on_hse06": ["Here the spin changes on the atoms beside the F, and hardly on the F itself."]}], "vertical_levels": [{"from_charge": "0", "to_charge": "−1", "above_valence_edge_in_hse06_ev": 2.86, "below_conduction_edge_in_hse06_ev": 3.31}], "states_in_hse06": [{"charge": "0", "unpaired_electrons": 1, "carriers": "on or beside the defect", "lowest_of_the_charges_tried_at_fermi_levels": "below 1.02 eV", "formation_energy_in_hse06_ev": -0.63, "formation_energy_in_r2scan_ev": -0.97, "bonds_of_the_added_F": "Si at 1.78, La at 2.52 Å", "atoms_with_most_spin": [{"atom": "O46", "spin": 0.79, "from_the_added_atom_angstrom": 2.2, "bonds": "Si at 1.73, La at 2.60, La at 2.75 Å"}, {"atom": "O73", "spin": 0.11, "from_the_added_atom_angstrom": 4.7, "bonds": "Si at 1.62, La at 2.44, La at 2.68 Å"}], "unpaired_electrons_tried_in_either_method": [1], "starts": {"HSE06": 1, "r²SCAN": 15}, "largest_force_ev_per_angstrom": 0.037, "relaxed_positions_of_atoms_that_moved_over_0.15_angstrom": {"La20": [11.31, 0.45, 11.04], "O46": [1.29, 1.83, 9.19], "O51": [1.56, 3.82, 6.95], "O53": [1.4, 2.36, 0.34], "O54": [10.62, 6.18, 1.23], "O64": [10.2, -0.69, 1.09], "O69": [11.0, 1.23, 2.61], "F111": [1.05, 4.0, 9.35]}}, {"charge": "−1", "unpaired_electrons": 0, "lowest_of_the_charges_tried_at_fermi_levels": "above 1.02 eV", "formation_energy_in_hse06_ev": 0.39, "formation_energy_in_r2scan_ev": -0.61, "correction_included_in_hse06_ev": 0.06, "bonds_of_the_added_F": "Si at 1.81, La at 2.58 Å", "unpaired_electrons_tried_in_either_method": [0], "starts": {"HSE06": 1, "r²SCAN": 10}, "largest_force_ev_per_angstrom": 0.036, "relaxed_positions_of_atoms_that_moved_over_0.15_angstrom": {"La13": [1.71, 1.69, 4.67], "O27": [0.8, 5.09, 11.96], "O36": [10.77, 2.83, 8.1], "O46": [1.25, 1.92, 9.34], "O51": [1.57, 3.72, 6.98], "O52": [1.73, 11.47, 3.41], "O57": [4.24, 11.06, 4.16], "O64": [10.24, -0.63, 1.05], "O73": [1.4, 10.83, 8.45], "Si103": [0.73, 2.91, 8.14], "F111": [0.98, 4.29, 9.27]}}]}